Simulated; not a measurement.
{"formula": "Zn2P4O12·8H2O", "space_group": "P-1", "property": "relaxed structure and formation energy", "method": {"name": "r²SCAN", "program": "dft", "known_error": "On oxides and halides in our tests, it missed measured formation enthalpies by 0.07 eV per atom and volumes by 1% on average. Its competing phases and elements may have used any of our builds. Put on one zero, their energies agreed within 0.13 meV per atom in nine of ten, but about one magnetic run in fifty ended in another state."}, "notes": ["The hull is built from a list of measured and predicted phases of these elements, in the same method. Most of those were relaxed by a learned potential and then loosely by DFT, which in a few left the potential's cell as it was.", "The formation energy leaves out zero-point energy, which matters with so much hydrogen.", "A label such as Zn1 counts that element's sites, in the structure's order.", "The formation energy is relative to hcp Zn, H₂ molecules, black P (measured enthalpies usually start from red P or else from white P, which lies higher) and O₂ molecules.", "A real form can lie above another if it is made at high pressure or temperature. DFT can also misrank two forms, as r²SCAN puts rutile above anatase, and hcp Co above bcc.", "The gap in r²SCAN is typically 20 to 30% too narrow, by our tests."], "structure": {"cell": {"a": 7.066, "b": 7.121, "c": 8.619, "alpha": 101.37, "beta": 106.2, "gamma": 96.43}, "sites": [["Zn", "1a", 0, 0, 0], ["Zn", "1g", 0, 0.5, 0.5], ["H", "2i", 0.0228, 0.3553, 0.7778], ["H", "2i", 0.1685, 0.5441, 0.26], ["H", "2i", 0.1997, 0.7724, 0.8679], ["H", "2i", 0.2527, 0.324, 0.0216], ["H", "2i", 0.2702, 0.1704, 0.8721], ["H", "2i", 0.3323, 0.8756, 0.0542], ["H", "2i", 0.4213, 0.6519, 0.1801], ["H", "2i", 0.4867, 0.4788, 0.712], ["P", "2i", 0.2703, 0.175, 0.4157], ["P", "2i", 0.34, 0.9054, 0.6302], ["O", "2i", 0.0452, 0.5605, 0.2872], ["O", "2i", 0.1679, 0.1314, 0.2351], ["O", "2i", 0.1729, 0.2227, 0.9225], ["O", "2i", 0.1975, 0.8133, 0.9826], ["O", "2i", 0.2143, 0.985, 0.4796], ["O", "2i", 0.2026, 0.7487, 0.6566], ["O", "2i", 0.2429, 0.3515, 0.5275], ["O", "2i", 0.395, 0.5221, 0.1971], ["O", "2i", 0.4461, 0.0705, 0.7771], ["O", "2i", 0.5082, 0.1949, 0.4521]], "relaxed_in": "r²SCAN", "before_relaxation": {"source": "a calculated one from the Materials Project", "space_group": "P-1", "cell": {"a": 7.192, "b": 7.215, "c": 8.644, "alpha": 100.94, "beta": 106.82, "gamma": 95.36}, "sites": [["Zn", "1a", 0, 0, 0], ["Zn", "1g", 0, 0.5, 0.5], ["H", "2i", 0.0248, 0.3579, 0.7806], ["H", "2i", 0.1604, 0.5307, 0.2543], ["H", "2i", 0.2028, 0.7569, 0.8827], ["H", "2i", 0.2581, 0.3174, 0.0168], ["H", "2i", 0.268, 0.1584, 0.867], ["H", "2i", 0.3374, 0.8715, 0.0661], ["H", "2i", 0.4167, 0.6319, 0.1714], ["H", "2i", 0.48, 0.502, 0.7253], ["P", "2i", 0.2612, 0.1683, 0.4183], ["P", "2i", 0.3486, 0.8972, 0.6325], ["O", "2i", 0.035, 0.5454, 0.2764], ["O", "2i", 0.151, 0.1327, 0.2388], ["O", "2i", 0.1745, 0.2174, 0.9187], ["O", "2i", 0.2025, 0.8076, 0.997], ["O", "2i", 0.2186, 0.9728, 0.4778], ["O", "2i", 0.2224, 0.7363, 0.6583], ["O", "2i", 0.2315, 0.3369, 0.5358], ["O", "2i", 0.396, 0.5032, 0.1909], ["O", "2i", 0.4448, 0.0631, 0.7788], ["O", "2i", 0.4954, 0.1957, 0.448]]}}, "values": {"formation_energy_eV_per_atom": -1.551, "energy_above_hull_meV_per_atom": 22, "cohesive_energy_eV_per_atom": 4.19, "band_gap_eV": 5.58, "gap_is_direct": false, "least_direct_gap_eV": 5.66, "density_g_per_cm3": 2.44, "volume_Å3_per_atom": 9.57, "magnetic_order": "none", "dimensions_of_bonding": 3, "is_polar": false, "nearest_neighbours_Å": {"H–O": 0.97, "P–O": 1.47, "Zn–O": 2.01}, "neighbours": {"Zn1 and Zn2": "6 O at 2.01 to 2.21 Å [ZnO₆ octahedron, angles 87 to 93°]", "H1, H2, H3, H4, H5, H6 and H8": "1 O at 0.97 to 0.98 Å, facing 1 O at 1.76 to 1.97 Å (O–H···O 153 to 179°)", "H7": "1 O at 0.97 Å, facing 1 O at 2.01 Å (O–H···O 159°)", "P1 and P2": "4 O at 1.47 to 1.61 Å", "O1, O3 and O4": "2 H at 0.98 Å (105 to 109° apart) and 1 Zn at 2.05 to 2.21 Å", "O2, O6 and O7": "1 P at 1.47 to 1.49 Å and 1 Zn at 2.01 to 2.10 Å (P–O–Zn 130 to 164°)", "O5 and O10": "2 P at 1.60 to 1.61 Å (130 to 138° apart)", "O8": "2 H at 0.97 Å (102° apart)", "O9": "1 P at 1.49 Å"}, "lowest_mixture_of_other_formulas": [{"formula": "ZnHPO4·H2O", "space_group": "P-1", "share_of_atoms": 0.476, "formation_energy_eV_per_atom": -1.683, "structure_is_from": "the Materials Project"}, {"formula": "(H3PO4)2·H2O", "space_group": "P2_1/c", "share_of_atoms": 0.452, "formation_energy_eV_per_atom": -1.527, "structure_is_from": "the Materials Project"}, {"formula": "H2O", "space_group": "Cmc2_1", "share_of_atoms": 0.071, "formation_energy_eV_per_atom": -1.045, "structure_is_from": "the Materials Project"}], "energy_above_that_mixture_meV_per_atom": 16}, "notes_on_the_results": {"notes": ["DFT reaches this structure both by itself and after a learned potential has taken the relaxation's first steps. No distortion of lower symmetry was looked for, except any that an order of spins or orbitals brings, so the crystal may be unstable against one.", "Through its 6 O, Zn1 shares corners with 2 P. Through its 6 O, Zn2 shares corners with 4 P. Through its 4 O, P1 shares corners with 2 Zn and 2 P (P–O–P 130 to 138°). Through its 4 O, P2 shares corners with 1 Zn and 2 P (P–O–P 130 to 138°).", "The crystal lies 22 meV per atom above another structure of this formula, one from the Materials Project in space group P2_1/c. That structure has a formation energy of −1.572 eV per atom and 8.9 Å³ per atom, and is listed with 42 atoms in its primitive cell. On its own mesh of k-points, that structure's gap is 5.6 eV in r²SCAN. The Materials Project or the COD lists a sample in that space group.", "The relaxed crystal is itself among the listed phases, one from the Materials Project, and the Materials Project or the COD lists a sample in its space group.", "No moments survive from a start with parallel spins.", "The band gap is indirect, from the zone-boundary point k = (0.5, 0.5, −0.5) to Γ. The least direct gap lies at Γ. Here k is in the reciprocal axes of the conventional cell."]}, "run_times": {"relaxation_and_ground_state": ["The learned potential PET-MAD, first guess at the structure, which DFT may not use (42 atoms): 20 s on 4 vCPUs (AMD EPYC).", "r²SCAN single point, 2 runs (42 atoms, 36 k-points, spin-polarised): 15 s each on 16 vCPUs (AMD EPYC).", "r²SCAN relaxation, 4 runs (42 atoms): from 10 s (18 k-points, 4 steps) to 36 s (36 k-points, 12 steps) on 16 vCPUs (AMD EPYC), summing to 85 s.", "r²SCAN single point with band energies, 2 runs (42 atoms, 36 k-points): 13 s (bands at 37 k-points) and 24 s (bands at 105 k-points) on 16 vCPUs (AMD EPYC).", "Together these used 42 vCPU-minutes."]}}